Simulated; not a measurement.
{"formula": "Ta3Fe4Ga", "space_group": "R-3m", "property": "relaxed structure and formation energy", "method": {"name": "r²SCAN", "program": "dft", "known_error": "On magnetic metals in our tests, it missed measured formation enthalpies by 0.08 eV per atom and volumes by 2% on average. Its competing phases and elements may have used any of our builds. Put on one zero, their energies agreed within 0.13 meV per atom in nine of ten, but about one magnetic run in fifty ended in another state."}, "notes": ["A learned potential took the relaxation's first steps, and DFT finished it. No distortion of lower symmetry was looked for, except any that an order of spins or orbitals brings, so the crystal may be unstable against one.", "The values with spin–orbit coupling rest on a further run, with no atom moved and the spins started along c. All the others leave it out.", "The hull is built from a list of measured and predicted phases of these elements, in the same method. Most of those were relaxed by a learned potential and then loosely by DFT, which in a few left the potential's cell as it was.", "In our tests the cohesive energies of 22 transition metals missed by 0.4 eV per atom on average, and a compound carries its elements' errors in proportion.", "The states at the Fermi level are averaged over about 0.1 eV.", "A label such as Ta1 counts that element's sites, in the structure's order.", "The formation energy is relative to bcc Ta, ferromagnetic bcc Fe and α-Ga.", "Our list of phases has no other structure of this formula, so none was compared.", "r²SCAN puts the magnetic metals Cr, Fe and Co too low in energy beside many of their compounds, so one that has been made can seem unstable, most of all where that element is among its competing phases. In our tests, the formation energies of CoSb, Co₂P, Zr₂Co, HfCo₂, FeGe, FeSi and Cr₃Si lay about 0.1 to 0.2 eV per atom above measured ones, but those of Pt's alloys with Cr or Fe (CrPt₃, FePt, FePt₃ and Fe₃Pt) lay about as far below.", "r²SCAN can give a metal moments that are too large, or that the real one lacks, and can choose the wrong order."], "caution": "Some of these results are doubtful; see the notes after them.", "values": {"formation_energy_eV_per_atom": -0.104, "energy_above_hull_meV_per_atom": 77, "cohesive_energy_eV_per_atom": 5.78, "band_gap_eV": 0.0, "states_at_fermi_level_per_eV_per_atom": 0.4, "unenhanced_sommerfeld_coefficient_mJ_per_K2_per_mol_of_atoms": 0.94, "density_g_per_cm3": 12.62, "volume_Å3_per_atom": 13.75, "magnetic_order": "antiferromagnetic", "kind_of_order_is_decided_in_this_method": true, "net_moment_μB_per_formula_unit": 0.0, "formation_energy_with_spin_orbit_eV_per_atom": -0.112, "band_gap_with_spin_orbit_eV": 0.0, "states_at_fermi_level_with_spin_orbit_per_eV_per_atom": 0.39, "dimensions_of_bonding": 3, "is_polar": false, "nearest_neighbours_Å": {"Ta–Fe": 2.56, "Fe–Ga": 2.62}, "neighbours": {"Ta1": "8 Fe (2 at 2.59 and 6 at 2.60 Å) and 6 Ta at 3.08 Å", "Ta2": "8 Fe at 2.56 to 2.71 Å, 3 Ga at 2.96 Å and 3 Ta at 3.08 Å", "Fe1": "5 Ta (3 at 2.56, 1 at 2.58 and 1 at 2.59 Å), 3 Ga at 2.62 Å and 6 Fe (3 at 3.00 and 3 at 3.07 Å)", "Fe2": "7 Ta (3 at 2.60, 3 at 2.65 and 1 at 2.71 Å), 1 Ga at 2.66 Å and 6 Fe (3 at 2.99 and 3 at 3.00 Å)", "Ga": "8 Fe (6 at 2.62 and 2 at 2.66 Å) and 6 Ta at 2.96 Å"}, "lowest_mixture_of_other_formulas": [{"formula": "Ta2Fe3Ga", "space_group": "P6_3/mmc", "share_of_atoms": 0.698, "formation_energy_eV_per_atom": -0.21, "structure_is_from": "Alexandria"}, {"formula": "Ta6Fe7", "space_group": "R-3m", "share_of_atoms": 0.28, "formation_energy_eV_per_atom": -0.094, "structure_is_from": "the Materials Project"}, {"formula": "Ta3Ga2", "space_group": "P4/mbm", "share_of_atoms": 0.022, "formation_energy_eV_per_atom": -0.364, "structure_is_from": "the Materials Project"}], "energy_above_that_mixture_meV_per_atom": 77}, "structure": {"cell": {"a": 4.254, "c": 21.06}, "sites": [["Ta", "3a", 0, 0, 0], ["Ta", "6c", 0, 0, 0.2454], ["Fe", "6c", 0, 0, 0.1228], ["Fe", "6c", 0, 0, 0.3739], ["Ga", "3b", 0, 0, 0.5]], "relaxed_in": "r²SCAN", "before_relaxation": {"source": "a calculated one from the Alexandria database", "space_group": "R-3m", "cell": {"a": 4.257, "c": 20.999}, "sites": [["Ta", "3a", 0, 0, 0], ["Ta", "6c", 0, 0, 0.2458], ["Fe", "6c", 0, 0, 0.1229], ["Fe", "6c", 0, 0, 0.3737], ["Ga", "3b", 0, 0, 0.5]]}}, "notes_on_the_results": {"notes": ["In its magnetic order, a distortion strains the crystal by up to 2.1%, which is averaged out in the structure that is given."]}, "run_times": {"relaxation_and_ground_state": ["The learned potential PET-OMat, first guess at the structure, which DFT may not use (8 atoms): 13 s on 4 vCPUs (AMD EPYC).", "r²SCAN single point, 16 runs (8 atoms): from 9 s (500 k-points, light settings) to 42 s (500 k-points, spin-polarised, light settings) on 4 vCPUs (AMD EPYC), summing to 6.2 min.", "r²SCAN single point, 15 runs (16 atoms, spin-polarised): from 9 s (256 k-points, light settings) to 54 s (250 k-points, light settings) on 16 vCPUs (AMD EPYC), summing to 5.5 min.", "r²SCAN relaxation, 4 runs (spin-polarised): from 15 s (8 atoms, 392 k-points, 7 steps) to 49 s (16 atoms, 168 k-points, 8 steps) on 16 vCPUs (AMD EPYC), summing to 1.7 min.", "r²SCAN single point (8 atoms, 392 k-points, spin-polarised, light settings): 32 s on 4 vCPUs (AMD EPYC).", "r²SCAN single point with band energies (16 atoms, 384 k-points, bands at 311 k-points, spin-polarised): 89 s on 16 vCPUs (AMD EPYC).", "r²SCAN single point with density of states (16 atoms, 80 k-points, 640-point k-mesh for the density of states, spin-polarised): 35 s on 16 vCPUs (AMD EPYC).", "r²SCAN+SOC single point with density of states (16 atoms, 80 k-points, 640-point k-mesh for the density of states): 1.8 min on 16 vCPUs (AMD EPYC).", "Together these used 3.4 vCPU-hours."]}}